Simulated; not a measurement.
{"formula": "V13Pd3", "space_group": "Amm2", "property": "relaxed structure and formation energy", "method": {"name": "r²SCAN", "program": "dft", "known_error": "On magnetic metals in our tests, it missed measured formation enthalpies by 0.08 eV per atom and volumes by 2% on average. Its competing phases and elements may have used any of our builds. Put on one zero, their energies agreed within 0.13 meV per atom in nine of ten, but about one magnetic run in fifty ended in another state."}, "notes": ["A learned potential took the relaxation's first steps, and DFT finished it. No distortion of lower symmetry was looked for, except any that an order of spins or orbitals brings, so the crystal may be unstable against one.", "The hull is built from a list of measured and predicted phases of these elements, in the same method. Most of those were relaxed by a learned potential and then loosely by DFT, which in a few left the potential's cell as it was.", "In our tests the cohesive energies of 22 transition metals missed by 0.4 eV per atom on average, and a compound carries its elements' errors in proportion.", "The states at the Fermi level are averaged over about 0.1 eV.", "A label such as V1 counts that element's sites, in the structure's order.", "The formation energy is relative to bcc V and fcc Pd (ferromagnetic in r²SCAN, unlike the real metal; the moments lower that metal by about 10 meV per Pd atom).", "Our list of phases has no other structure of this formula, so none was compared."], "caution": "Some of these results are doubtful; see the notes after them.", "structure": {"cell": {"a": 6.038, "b": 8.554, "c": 8.407}, "sites": [["V", "2a", 0, 0, 0], ["V", "2a", 0, 0, 0.4822], ["V", "2b", 0.5, 0, 0.0065], ["V", "4c", 0.245, 0, 0.2384], ["V", "4d", 0, 0.237, 0.242], ["V", "4e", 0.5, 0.2506, 0.2411], ["V", "8f", 0.243, 0.2467, 0.9957], ["Pd", "2b", 0.5, 0, 0.4818], ["Pd", "4c", 0.2425, 0, 0.7504]], "relaxed_in": "r²SCAN", "before_relaxation": {"source": "a guess, made by putting other elements into another crystal's structure, and relaxing or resizing it with learned potentials", "space_group": "Amm2", "cell": {"a": 6.034, "b": 8.503, "c": 8.416}, "sites": [["V", "2a", 0, 0, 0], ["V", "2a", 0, 0, 0.4869], ["V", "2b", 0.5, 0, 0.006], ["V", "4c", 0.2451, 0, 0.24], ["V", "4d", 0, 0.2379, 0.2445], ["V", "4e", 0.5, 0.2481, 0.2412], ["V", "8f", 0.245, 0.2468, 0.9975], ["Pd", "2b", 0.5, 0, 0.4826], ["Pd", "4c", 0.2432, 0, 0.7515]]}}, "values": {"formation_energy_eV_per_atom": -0.128, "energy_above_hull_meV_per_atom": 8, "cohesive_energy_eV_per_atom": 4.69, "band_gap_eV": 0.0, "states_at_fermi_level_per_eV_per_atom": 0.82, "unenhanced_sommerfeld_coefficient_mJ_per_K2_per_mol_of_atoms": 1.93, "density_g_per_cm3": 7.51, "volume_Å3_per_atom": 13.57, "magnetic_order": "antiferromagnetic", "kind_of_order_is_decided_in_this_method": true, "net_moment_μB_per_formula_unit": 0.0, "dimensions_of_bonding": 3, "is_polar": true, "nearest_neighbours_Å": {"V–V": 2.48, "V–Pd": 2.56}, "neighbours": {"V1, V3 and V5": "12 V at 2.48 to 3.14 Å and 2 Pd at 2.56 to 2.69 Å", "V2": "10 V at 2.53 to 3.14 Å and 4 Pd (2 at 2.69 and 2 at 3.02 Å)", "V4": "13 V at 2.48 to 3.08 Å and 1 Pd at 2.56 Å", "V6": "10 V at 2.58 to 3.09 Å and 4 Pd (2 at 2.64, 1 at 2.95 and 1 at 3.05 Å)", "V7": "11 V at 2.54 to 3.10 Å and 3 Pd (1 at 2.67, 1 at 2.95 and 1 at 3.05 Å)", "Pd1": "12 V at 2.56 to 3.05 Å and 2 Pd at 2.74 Å", "Pd2": "11 V at 2.56 to 3.05 Å and 3 Pd (1 at 2.74, 1 at 2.93 and 1 at 3.11 Å)"}, "lowest_mixture_of_other_formulas": [{"formula": "V5Pd", "space_group": "C2/m", "share_of_atoms": 0.911, "formation_energy_eV_per_atom": -0.126, "structure_is_by_analogy": true}, {"formula": "V3Pd2", "space_group": "I4/mmm", "share_of_atoms": 0.089, "formation_energy_eV_per_atom": -0.228, "structure_is_from": "OQMD"}], "energy_above_that_mixture_meV_per_atom": 8}, "notes_on_the_results": {"notes": ["The relaxed crystal is itself among the listed phases, one built by analogy with a form of V₁₃Cr₃.", "DFT often gives a metal weak moments that the real one lacks, so this one's may not be real."]}, "run_times": {"relaxation_and_ground_state": ["The learned potential PET-OMat, first guess at the structure, which DFT may not use (16 atoms): 7 s on 4 vCPUs (AMD EPYC).", "r²SCAN single point, 2 runs (16 atoms): 22 s (144 k-points, light settings) and 43 s (48 k-points, spin-polarised) on 4 vCPUs (AMD EPYC).", "r²SCAN single point, 16 runs (spin-polarised): from 12 s (16 atoms, 144 k-points, light settings) to 2.3 min (32 atoms, 192 k-points) on 16 vCPUs, summing to 12 min.", "r²SCAN relaxation, 2 runs (spin-polarised, 6 steps): 84 s (16 atoms, 192 k-points) and 4.0 min (32 atoms, 5×5×5 k-mesh) on 16 vCPUs (AMD EPYC).", "r²SCAN single point, 2 runs (16 atoms, 144 k-points, spin-polarised, light settings): 2.5 to 2.7 min each on 16 vCPUs (AMD EPYC).", "r²SCAN single point with band energies (32 atoms, 192 k-points, bands at 95 k-points, spin-polarised): 3.3 min on 16 vCPUs (AMD EPYC).", "Together these used 7.0 vCPU-hours."]}}